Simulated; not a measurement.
{"series": "A radical breaks one of a surface atom's bonds (the etchant: H; the surface: Si(100)-(2×1), with one H on each dimer atom; the site: 1; the bond: to *Si (a back bond); the atom's end groups: H; the atom's bonds to the solid: 3; the atom that the radical attacks: the reacting one)", "what_changes": "the strain, in %", "about": "These values are gathered from the members' own records, and the series may have further members that aren't given here. A pair of members is compared in the methods that have both. The methods disagree on it if two put it in opposite orders, each by more than any stated margin, and it's otherwise too close to tell if one is within that margin. Signs are counted likewise. A percentage is null where the mean size is within the margin. Agreement between methods doesn't show that they're right.", "quantities": [{"quantity": "the largest rise on the whole way from the reactants to the products, any desorption included, in eV", "methods_and_checks": ["Plane-wave PAW DFT on slabs in VASP 6.6.1, with no zero-point terms. A learned potential proposed the structures, r²SCAN+rVV10 converged them, and any other method is a single point on those. For five abstractions of H from silanes and germane by H or Br atoms in the gas, whose measured activation energies are 0.03 to 0.22 eV, r²SCAN+rVV10 and HSE06-D3(BJ) gave no barrier, and CCSD(T) on r²SCAN+rVV10's paths was 67% too low, so all missed our mark. The highest step of one atom's removal didn't predict the measured activation energies of eight whole etches of Si and SiO₂, and missed our mark. Three of those, all by halogens or their atoms, had a stage for which no path to a stable product was found, and the other five were off by 0.8 eV on average (about 80%). These checks, and any counts of repeated searches, are from calculations in our DFT code, another code. The quickest 26 of 28 steps that were searched afresh in both codes had the same sort of outcome, though in one a search found only a part of the path. Their r²SCAN+rVV10 barriers and other energies differed by a mean 0.018 eV (under 2%), and by at most 0.05 eV but for two reaction energies (0.13 and 0.28 eV), whose searches probably found different products. The other 2 weren't compared. RPBE has no dispersion term, so can put a state that dispersion binds, as it does a large adsorbed molecule, far too high. The methods' agreement is therefore also counted without it. A value “on a cluster” is a hybrid's on the slab, corrected to the named method on a cluster that is cut from it, and so isn't independent of that hybrid's."], "members": [{"member": "-2", "note": "No saddle was found. Its own record lists a doubt. A search for the etchant's first reaction there has a record of its own. Its path was found by leading the etchant in along one line, and a free one may react elsewhere first.", "r²SCAN+rVV10": 0.0}, {"member": "2", "note": "No saddle was found. Its own record lists a doubt. A search for the etchant's first reaction there has a record of its own. Its path was found by leading the etchant in along one line, and a free one may react elsewhere first.", "r²SCAN+rVV10": 0.0}]}, {"quantity": "the reaction energy, in eV", "methods_and_checks": ["Plane-wave PAW DFT on slabs in VASP 6.6.1, with no zero-point terms. A learned potential proposed the structures, r²SCAN+rVV10 converged them, and any other method is a single point on those. For five abstractions of H from silanes and germane by H or Br atoms in the gas, whose measured activation energies are 0.03 to 0.22 eV, r²SCAN+rVV10 and HSE06-D3(BJ) gave no barrier, and CCSD(T) on r²SCAN+rVV10's paths was 67% too low, so all missed our mark. The highest step of one atom's removal didn't predict the measured activation energies of eight whole etches of Si and SiO₂, and missed our mark. Three of those, all by halogens or their atoms, had a stage for which no path to a stable product was found, and the other five were off by 0.8 eV on average (about 80%). These checks, and any counts of repeated searches, are from calculations in our DFT code, another code. The quickest 26 of 28 steps that were searched afresh in both codes had the same sort of outcome, though in one a search found only a part of the path. Their r²SCAN+rVV10 barriers and other energies differed by a mean 0.018 eV (under 2%), and by at most 0.05 eV but for two reaction energies (0.13 and 0.28 eV), whose searches probably found different products. The other 2 weren't compared. RPBE has no dispersion term, so can put a state that dispersion binds, as it does a large adsorbed molecule, far too high. The methods' agreement is therefore also counted without it. A value “on a cluster” is a hybrid's on the slab, corrected to the named method on a cluster that is cut from it, and so isn't independent of that hybrid's."], "members": [{"member": "-2", "note": "Its own record lists a doubt. A search for the etchant's first reaction there has a record of its own.", "r²SCAN+rVV10": -0.97, "HSE06-D3(BJ)": -0.91, "rev-vdW-DF2": -1.07, "RPBE": -0.86, "ωB97M-V on a cluster": -0.93}, {"member": "2", "note": "Its own record lists a doubt. A search for the etchant's first reaction there has a record of its own.", "r²SCAN+rVV10": -1.04, "HSE06-D3(BJ)": -0.99, "rev-vdW-DF2": -1.1, "RPBE": -0.89, "ωB97M-V on a cluster": -1.04}], "agreement": {"margin": 0.03, "all methods but RPBE and ωB97M-V on a cluster": {"on_each_member's_sign": {"agree": 2, "disagree": 0}, "on_each_pair's_order": {"agree": 0, "disagree": 0, "too_close_to_tell": 1}}, "all methods": {"on_each_member's_sign": {"agree": 2, "disagree": 0}, "on_each_pair's_order": {"agree": 0, "disagree": 0, "too_close_to_tell": 1}}, "HSE06-D3(BJ) against r²SCAN+rVV10": {"on_each_member's_sign": {"agree": 2, "disagree": 0}, "on_each_pair's_order": {"agree": 1, "disagree": 0}, "mean_difference": 0.055, "mean_absolute_difference_as_percent_of_the_mean_size": 5.5, "mean_absolute_difference_in_changes_between_members_as_percent_of_their_mean_size": 14.3}, "rev-vdW-DF2 against r²SCAN+rVV10": {"on_each_member's_sign": {"agree": 2, "disagree": 0}, "on_each_pair's_order": {"agree": 0, "disagree": 0, "too_close_to_tell": 1}, "mean_difference": -0.08, "mean_absolute_difference_as_percent_of_the_mean_size": 8.0, "mean_absolute_difference_in_changes_between_members_as_percent_of_their_mean_size": 57.1}, "RPBE against r²SCAN+rVV10": {"on_each_member's_sign": {"agree": 2, "disagree": 0}, "on_each_pair's_order": {"agree": 0, "disagree": 0, "too_close_to_tell": 1}, "mean_difference": 0.13, "mean_absolute_difference_as_percent_of_the_mean_size": 12.9, "mean_absolute_difference_in_changes_between_members_as_percent_of_their_mean_size": 57.1}, "ωB97M-V on a cluster against r²SCAN+rVV10": {"on_each_member's_sign": {"agree": 2, "disagree": 0}, "on_each_pair's_order": {"agree": 1, "disagree": 0}, "mean_difference": 0.02, "mean_absolute_difference_as_percent_of_the_mean_size": 2.0, "mean_absolute_difference_in_changes_between_members_as_percent_of_their_mean_size": 57.1}}}]}